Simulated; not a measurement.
{"film": "amorphous Ga–Zn oxide (Ga:Zn = 1:5)", "defect": "one added H", "method": "Plane-wave PAW DFT in VASP 6.6.1, with the potentials In_d, Ga_d_GW, Zn, O and H, at 450 eV, in a periodic amorphous cell of about 72 metal atoms, made self-consistent at the one k-point (¼, ¼, ¼). Each run begins with a rough one in PBEsol, which in a charged cell gives a BRMIX warning, as it starts from neutral atoms. Every run is a single point at a structure that r²SCAN relaxed in our DFT code, in a cell that a learned potential had quenched. A defect's structure is a minimum from a search about one site. It needn't be the lowest there, nor its charge the stable one. The cell has one defect for about 100 O, and a uniform background cancels any charge. Its O are matched to the perfect film's by the least movement, which also names any vacant site, and a distance from the defect is from the nearest of that site and its H. r²SCAN and LAK are meta-GGAs, and HSE06 is a screened hybrid. A shift is a core electron's binding energy, as XPS sees it, less its element's mean in the perfect cell. An initial-state shift has no hole, and is that of the depth of r²SCAN's 1s level, for the metals too. A shift with the hole comes from the cost in total energy of taking an electron from one atom's O 1s, In 3d, Ga 2p or Zn 2p shell and out of the cell, while the valence electrons relax, without spin, and the atoms and the other core electrons are held. That cost less the 1s level's depth is set against its mean over eight O, or two atoms of that metal, drawn at random from the perfect cell, and the difference is added to the initial-state shift. A defect's cell is aligned with the perfect one on the levels of the half of the atoms that lie furthest from the defect. The atoms described are any hydroxyl's O, the nearest metal to any H on metal and, where electrons are trapped, the nearby metal or pair of metals whose spheres gain most s electrons in r²SCAN. Beside an H, those must also match the metals that hold the electrons in our DFT code. If that leaves no O or no metal, the most changed one is added, which is that within 4 Å whose 1s level the defect moves most, up or down. In, Ga and Zn count as bonded to O within 2.65, 2.35 and 2.5 Å, and to H within 2.45, 2.2 and 2.25, and H to O within 1.3.", "film's_making": "The film is modelled by 7 cubic, periodic and stoichiometric cells of 150 atoms, with no surface and no hydrogen of their own. A learned potential cooled each from a melt, at 30 K/ps from 1,900 to 700 K, at no pressure. Most compositions were cooled more slowly, but those like this one then tend to crystallise. 1 more of this film's cells was dropped for beginning to crystallise. r²SCAN relaxed the cells to zero pressure, though a cube keeps a shear stress of about 1 GPa, and aged them: it put a vacancy (neutral, and +2) or a proton at each O, or a hydride beside each metal atom, relaxed, undid that and relaxed again, and kept any form that was over 0.04 eV lower with no O–O or metal–metal bond. A wider search can still find lower ones. A sputtered or ALD film isn't made so, and its structure may differ.", "known_errors": "An initial-state shift can have the wrong sign beside a defect: in our first 450 or so defects, r²SCAN's hole added 0.4 to 1.0 eV at a hydroxyl, and took 0.3 to 1.0 eV from a metal with trapped electrons, 0.2 ± 0.1 from a hydride's metal and 0.1 ± 0.2 from an O beside a vacancy. Beside a charged defect that was alone, with no free carriers, the shifts would be roughly 0.2 eV higher for each positive charge and lower for each negative one, which can be 100% of them, and that isn't added. The few drawn atoms leave the zero of the shifts with a hole unsure by about 0.04 eV, or 8% of a shift of 0.5 eV. In five defects' cells, a cutoff of 600 eV or four k-points moved r²SCAN's shifts by at most 0.01 eV, or 2% of their mean size. Between gases, such shifts were within about 5% of those of PySCF with all electrons, though each metal had only two or three gases. No larger cell was tried, and no second code has repeated a film.", "lab_check": "Against hydroxyls' measured O 1s shifts in eight crystalline hydroxides and oxyhydroxides, r²SCAN's were 14% (0.16 eV) off on average, mostly too small, which passes our bar of 25%. LAK's and HSE06's were 12% off. In amorphous InGaZnO₄, ZnGa₂O₄ and ZnAl₂O₄, seven separations of O 1s from a metal's line, less the same in that metal's own oxide, were 92% (0.23 eV) off in r²SCAN, which misses that bar, though the sources themselves scatter by 0.1 to 0.3 eV. The shifts of metal–metal bonds in GaSe and InSe had the right sign and were 33% too small, but are too few for a test. No shift at a vacancy or a hydride was checked.", "series": "XPS shifts: added H atoms in amorphous Ga–Zn oxide (Ga:Zn = 1:5)", "cell": {"name": "cell 6, site 100", "atoms_with_no_defect": "Ga12 Zn60 O78", "side_Å": 12.24, "film's_density_g/cm³": 5.27}, "charge": "−1", "hydrogen_is": "a hydroxyl", "atoms_within_4_Å_of_the_defect_or_described_below,_by_their_numbers_in_this_cell,_xyz_in_Å": "H 150: 0.00 0.00 0.00; O 141: 0.67 -0.73 0.04; O 84: -1.33 0.86 -0.61; Zn 51: -0.73 -2.10 -0.35; Zn 56: 0.05 2.20 -0.88; Zn 55: 1.37 -0.77 2.02; Ga 9: -1.55 -0.31 -2.02; Zn 38: 1.79 -0.61 -1.85; O 83: 1.80 1.43 -1.50; O 100: -1.41 -1.81 1.66; O 86: 0.88 2.64 0.87; Zn 61: 2.56 1.70 0.28; O 105: 0.03 -0.42 -3.08; Zn 40: -2.93 1.27 0.49; Zn 22: -1.45 -0.28 2.88; O 98: 3.01 0.10 1.40; O 121: -1.96 1.54 2.30; O 131: 0.33 -0.26 3.59; Zn 48: -0.36 2.67 2.43; O 117: 2.87 -2.20 -0.98; O 81: 0.17 -3.78 -0.05; O 146: 1.60 -2.67 2.14; Zn 30: -0.22 -3.46 1.98; Zn 63: -2.77 -2.51 -1.77", "about_this_form": ["The perfect film here is a lower form of the cell, to which the search for this defect led, though the drawn atoms are the first form's.", "Its H is bonded as at charge +1, and metals nearby trap the two further electrons. Except in Ga-rich films with no In, such forms nearly always lie over their site's form at +1 in HSE06, even with the Fermi level at the conduction edge.", "The film doesn't go back once this defect is undone, so its changes include a lasting rearrangement."], "atoms": [{"line": "O 1s of atom 141", "is": "a hydroxyl's O", "neighbours_(and_how_many_O_each_metal_has)": "Zn at 2.00 Å (3 O), Zn at 2.10 Å (4 O), Zn at 2.20 Å (5 O); H at 0.990 Å", "from_the_defect_Å": 0.99, "in_the_perfect_film": "Ga at 1.89 Å (4 O), Zn at 1.91 Å (4 O), Zn at 2.02 Å (4 O), Zn at 2.05 Å (4 O)", "moved_from_there_Å": 3.18, "initial-state_shift_in_r²SCAN_eV": 0.23, "of_which_the_change_from_the_perfect_film_eV": -0.32, "shift_with_the_hole_eV": {"r²SCAN": 0.75, "LAK": 0.85, "HSE06": 0.72}}, {"line": "Zn 2p of atom 63", "is": "a metal with a share of the trapped electrons", "neighbours": "O at 1.95, 1.97 and 2.06 Å; nearest metal Zn at 2.52 Å", "from_the_defect_Å": 4.14, "in_the_perfect_film": "O at 1.89, 1.91, 1.97 and 2.06 Å; nearest metal Zn at 2.67 Å", "moved_from_there_Å": 0.3, "s_electrons_gained_in_r²SCAN": 0.06, "initial-state_shift_in_r²SCAN_eV": 0.95, "of_which_the_change_from_the_perfect_film_eV": 1.15, "shift_with_the_hole_eV": {"r²SCAN": 0.16, "LAK": 0.13, "HSE06": 0.11}}, {"line": "Ga 2p of atom 9", "is": "a metal with a share of the trapped electrons", "neighbours": "O at 1.85, 1.85 and 1.90 Å; nearest metal Zn at 2.53 Å", "from_the_defect_Å": 2.56, "in_the_perfect_film": "O at 1.80, 1.84, 1.85 and 1.89 Å; nearest metal Zn at 2.93 Å", "moved_from_there_Å": 0.29, "s_electrons_gained_in_r²SCAN": 0.06, "initial-state_shift_in_r²SCAN_eV": 0.23, "of_which_the_change_from_the_perfect_film_eV": 0.4, "shift_with_the_hole_eV": {"r²SCAN": -0.2, "LAK": -0.21, "HSE06": -0.22}}], "other_atoms_within_4_Å": {"columns": "the atom (and its neighbours), its distance from the defect in Å, its initial-state shift in r²SCAN, and the change in that from the perfect film, in eV", "rows": ["O 84 (GaZn2) 1.69 -0.41 0.12", "Zn 51 (3 O, was 4 O) 2.26 0.89 0.09", "Zn 56 (4 O) 2.37 -0.41 -0.04", "Zn 55 (4 O) 2.56 -0.22 -0.58", "Zn 38 (5 O, was 4 O) 2.64 -0.31 -0.83", "O 83 (Zn4) 2.75 -0.28 -0.37", "O 100 (GaZn3, was GaZn2) 2.84 0.04 0.70", "O 86 (Zn4) 2.92 -0.15 -0.01", "Zn 61 (4 O) 3.09 -0.10 -0.08", "O 105 (GaZn3, was GaZn2) 3.11 0.28 0.46", "Zn 40 (5 O) 3.23 -0.62 0.05", "Zn 22 (4 O) 3.24 -0.09 0.42", "O 98 (GaZn3) 3.32 0.42 -0.30", "O 121 (Zn4) 3.39 0.26 0.10", "O 131 (GaZn2) 3.62 -0.18 -0.11", "Zn 48 (4 O) 3.62 -0.18 0.05", "O 117 (Zn4, was Zn5) 3.74 -0.07 -0.65", "O 81 (Zn4) 3.78 -0.06 -0.18", "O 146 (Zn4) 3.78 -0.40 -0.29", "Zn 30 (5 O, was 4 O) 3.99 -0.34 0.21"]}, "initial-state_shifts_in_r²SCAN_of_the_cell's_77_O_other_than_a_hydroxyl's": {"mean_change_from_the_perfect_film_of_the_11_within_4_Å_eV": -0.05, "greatest_eV": {"here": 0.86, "at_the_same_sites_in_the_perfect_film": 0.87}, "number_over_+0.8_eV": {"here": 1, "at_the_same_sites_in_the_perfect_film": 1}}, "rough_addition_to_the_shifts_beside_the_defect_if_it_were_alone,_with_no_background_or_free_carriers,_as_a_point_charge_in_the_film's_calculated_static_permittivity_eV": -0.25, "mean_seconds_for_one_hole_on_16_vCPUs,_with_the_last_two_starting_from_r²SCAN's_orbitals": {"the start in PBEsol": 233, "r²SCAN": 289, "LAK": 356, "HSE06": 2881}, "run_times": ["r²SCAN ground state, with core levels and field gradients, in VASP, 2 runs (150 to 151 atoms): 450 to 495 s each on 16 vCPUs (AMD EPYC, Intel Xeon).", "single points with a core hole in r²SCAN, then LAK, then HSE06, in VASP, 3 runs (151 atoms): 2,154 to 5,074 s each on 16 vCPUs (AMD EPYC, Intel Xeon).", "LAK ground state, with core levels and field gradients, in VASP (151 atoms): 478 s on 16 vCPUs (AMD EPYC).", "HSE06 ground state, with core levels and field gradients, in VASP (151 atoms): 3,201 s on 16 vCPUs (AMD EPYC)."]}